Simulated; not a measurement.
{"material": "amorphous Si₇₁Sr₁₅Al₁₄ oxynitride with 50% N", "family": "silicate glasses and oxynitrides", "design": {"base": "Si", "second": "Al", "second_percent": 14, "third": "Sr", "third_percent": 15, "fourth": null, "fourth_percent": 0, "nitrogen": 50}, "nominal_atomic_percent": {"Al": 5.78, "N": 29.37, "O": 29.37, "Si": 29.29, "Sr": 6.19}, "method": "The learned potential PET-MAD-S 1.6 cooled 6 melts of about 102 atoms (starting temperature 3800 to 4200 K) at 83 to 92 K/ps, with its pressure corrected to DFT's, to 45% of their starting temperature, and then to 300 K in a few ps. r²SCAN+rVV10 then relaxed each glass's atoms and volume at 0 K. Springs kept the hot anions from pairing. So fast a quench leaves more disorder than a real glass has, and the composition may really crystallise or unmix. VASP then calculated the cells in r²SCAN+rVV10 at one k-point, without spin. A cell counts as relaxed if no force is over 0.15 eV/Å. A learned potential proposes how the ions follow a strain or a field, and directions in which it slides are pinned. That can leave one cell's modulus a fifth too high. The moduli are Voigt's averages, an upper bound. Neighbours are counted within 1.32 times the cation's usual distance to its three nearest anions, and their means are over the cations. The mean bond length averages each kind of bond's median. The formation energy is from the elements' crystals and molecules, whose runs had their own cutoff and k-meshes, with no correction. The electrons' responses are plain r²SCAN's. The spectrum is of independent electrons on a finer mesh, with the empty bands raised by HSE06's shift. Tauc's line is fitted where α is 30,000 to 200,000 per cm, and no gap is given where it ends well below the cells' lowest transitions. The index is at 633 nm, from ε∞ in a finite field, with that spectrum's dispersion.", "check_against_measurements": {"summary": "Against measurements on dense films and bulk glasses of oxides and oxynitrides, this method's mean error, and its root-mean-square error in a change, were: density 1% low and 5% (45 cases); Young's modulus 18% low and 21% (29 cases); index 1% high and 3% (34 cases); dielectric constant κ 3% low and 37% (76 cases); Tauc gap 13% low and 23% (31 cases, and 1 with no value). Over amorphous materials of all sorts, they were 1% high and 2% for 50 bond lengths, and 1% high and 13% for 53 coordination numbers. No formation energy or thermal conductivity was compared.", "properties": {"density": {"bar": "met", "least_change_taken_as_resolved": "12%"}, "Young's modulus": {"bar": "missed, with an error in a change of 21% (23% among films), against a bar of 11% and 64% for predicting no change", "least_change_taken_as_resolved": "26%"}, "refractive index": {"bar": "missed, with an error in a change of 4.1% among films, against a bar of 3.5% and 19% for predicting no change", "least_change_taken_as_resolved": "7%"}, "dielectric constant κ": {"bar": "missed, with an error in a change of 37% (45% among films), against a bar of 15% and 90% for predicting no change", "least_change_taken_as_resolved": "45%"}, "Tauc gap": {"bar": "missed, with an error in a change of 23%, against a bar of 9% and 39% for predicting no change", "least_change_taken_as_resolved": "26%"}, "mean bond length": {"bar": "missed, with an error in a change of 2.7% among films, against a bar of 2% and 22% for predicting no change", "least_change_taken_as_resolved": "4%"}, "mean coordination number": {"bar": "missed, with an error in a change of 13% (15% among films), against a bar of 10% and 69% for predicting no change", "least_change_taken_as_resolved": "17%"}}}, "density_g_per_cm3": {"mean": 3.104, "standard_error": 0.05, "cells": 6}, "youngs_modulus_gpa": {"mean": 135.06, "standard_error": 10.116, "cells": 6}, "refractive_index": {"mean": 1.792, "standard_error": 0.019, "cells": 4}, "static_dielectric_constant": {"mean": 8.418, "standard_error": 0.257, "cells": 4}, "tauc_gap_ev": {"mean": 4.867, "standard_error": 0.143, "cells": 4}, "mean_coordination": {"mean": 4.498, "standard_error": 0.046, "cells": 6}, "mean_bond_length_angstrom": {"mean": 1.951, "standard_error": 0.012, "cells": 6}, "formation_energy_ev_per_atom": {"mean": -2.076, "standard_error": 0.012, "cells": 6}, "reuss_lower_bound_on_youngs_modulus_gpa": 128.414, "neighbours": {"Al": {"N": {"number": 2.086, "median_distance_angstrom": 1.868}, "O": {"number": 2.114, "median_distance_angstrom": 1.779}}, "N": {"Al": {"number": 0.408, "median_distance_angstrom": 1.868}, "Si": {"number": 2.413, "median_distance_angstrom": 1.728}, "Sr": {"number": 0.598, "median_distance_angstrom": 2.76}}, "O": {"Al": {"number": 0.413, "median_distance_angstrom": 1.779}, "Si": {"number": 1.575, "median_distance_angstrom": 1.647}, "Sr": {"number": 0.899, "median_distance_angstrom": 2.661}}, "Si": {"N": {"number": 2.413, "median_distance_angstrom": 1.728}, "O": {"number": 1.575, "median_distance_angstrom": 1.647}}, "Sr": {"N": {"number": 2.892, "median_distance_angstrom": 2.76}, "O": {"number": 4.351, "median_distance_angstrom": 2.661}}}, "spectrum": {"note": "Near and below the gap it includes the defect states that so fast a quench leaves.", "photon_energy_ev": [3.9, 4.4, 4.9, 5.4, 5.9, 6.4, 6.9, 7.4, 7.9], "epsilon_2": [0.002, 0.02, 0.058, 0.151, 0.334, 0.62, 1.033, 1.542, 1.983]}, "notes_on_the_results": {"remarks": ["HSE06's highest filled and lowest empty levels at Γ, which may be a defect's, lie 3.94, 4.05, 3.58, 4.45 eV apart in the cells. It puts the six levels on each side of the gap 0.92 eV further apart, on average, than r²SCAN does.", "Tauc's line is fitted to the cells' mean r²SCAN spectrum of independent electrons, raised by that much, where α is 30,000 to 200,000 cm⁻¹. α first reaches 10,000 cm⁻¹ at 5.10 eV and 100,000 cm⁻¹ at 6.45 eV.", "The cells' own indices are 1.833, 1.779, 1.745, 1.808, and those cells' mean density is 3.099 g/cm³."]}, "run_times": ["melt and quench on the learned potential PET-MAD-S 1.6 (with VASP's single points, to correct its pressure), 6 runs (99 to 102 atoms): 3,328 to 5,083 s each on 4 vCPUs (Intel Xeon).", "r²SCAN+rVV10 relaxation in VASP, 6 runs (99 to 102 atoms): 243 to 616 s each on 16 vCPUs (AMD EPYC, Intel Xeon).", "r²SCAN response to a field in VASP, 4 runs (99 to 102 atoms): 906 to 1,825 s each on 16 vCPUs (AMD EPYC, Intel Xeon).", "r²SCAN+rVV10 force constants in VASP, 4 runs (99 to 102 atoms): 517 to 710 s each on 16 vCPUs (AMD EPYC).", "r²SCAN+rVV10 elastic constants in VASP, 6 runs (99 to 102 atoms): 659 to 968 s each on 16 vCPUs (AMD EPYC, Intel Xeon).", "HSE06 levels in VASP, 4 runs (99 to 102 atoms): 120 to 142 s each on 16 vCPUs (AMD EPYC, Intel Xeon).", "r²SCAN optical spectrum in VASP, 4 runs (99 to 102 atoms): 522 to 853 s each on 16 vCPUs (AMD EPYC)."]}